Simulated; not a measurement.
{"formula": "MoNF3", "space_group": "P-1", "property": "effective masses", "method": {"name": "r²SCAN+rVV10 without spin–orbit coupling or phonons, as the bare bands' conductivity masses, averaged over each edge's carriers at 300 K", "program": "The DFT code and BoltzTraP2 26.3.1"}, "notes": ["A carrier's mass is the harmonic mean over directions.", "The distance to the next band is the least at one k-point, among the states within 0.1 eV of the edge.", "A density-of-states mass gives the effective density of states at 300 K, and can lie under the conductivity mass where a band isn't parabolic.", "Values are capped at 50 mₑ. A heavier mass is only rough, and the interpolation's noise can make it far too light.", "Coordinates of k are in the reciprocal axes of the conventional cell.", "The remaining notes are on the crystal's structure and ground state.", "The gap of a halide in r²SCAN+rVV10 is typically 25 to 35% too narrow, by our tests."], "caution": "Some of these results are doubtful; see the notes after them.", "structure": {"cell": {"a": 5.237, "b": 7.851, "c": 7.93, "alpha": 67.55, "beta": 80.85, "gamma": 79.48}, "sites": [["Mo", "2i", -0.0101, 0.1323, 0.1379], ["Mo", "2i", 0.3176, 0.4709, 0.7175], ["N", "2i", 0.1895, 0.6906, 0.8126], ["N", "2i", 0.1722, 0.3104, 0.8956], ["F", "2i", 0.0521, 0.6, 0.5728], ["F", "2i", 0.1291, 0.0738, 0.6791], ["F", "2i", 0.218, 0.9041, 0.0267], ["F", "2i", 0.2942, 0.1063, 0.2399], ["F", "2i", 0.3721, 0.529, 0.1994], ["F", "2i", 0.5315, 0.6669, 0.4366]], "relaxed_in": "r²SCAN+rVV10", "starting_structure": "a calculated one from the Open Quantum Materials Database"}, "values": {"electron_mass_mₑ": 50, "electron_masses_by_direction_mₑ": {"at 8° from [110]": 28, "at 19° from [1−10]": "over 50", "at 9° from the normal to the ab plane": "over 50"}, "electron_mass_within_layers_mₑ": 46, "electron_density_of_states_mass_mₑ": 25, "effective_density_of_conduction_states_at_300_K_per_cm3": 3.2e+21, "conduction_bottom_at": "near k = (0.37, 0.11, −0.01)", "distance_to_the_next_conduction_band_eV": 0.0, "hole_mass_mₑ": 4.5, "hole_masses_by_direction_mₑ": {"at 3° from [1−1−1]": 2.5, "at 10° from [11−1]": 3.9, "at 30° from [1−11]": "over 50"}, "hole_mass_within_layers_mₑ": 3.0, "hole_density_of_states_mass_mₑ": 8.4, "effective_density_of_valence_states_at_300_K_per_cm3": 6.1e+20, "valence_top_at": "zone-boundary point k = (0.5, 0, 0.5)", "distance_to_the_next_valence_band_eV": 0.33}, "ground_state": {"method": "r²SCAN+rVV10", "program": "dft", "energy_above_hull_meV_per_atom": 84, "magnetic_order": "none"}, "notes_on_the_results": {"notes": ["Electrons, whose edge lies at a point near k = (0.37, 0.11, −0.01): 27.9 mₑ at 8° from [110], 52 at 19° from [1−10] and 200 at 9° from the normal to the ab plane, with a harmonic mean of 49.9. Within the layers the mass runs from 31.1 mₑ at 17° from b to 86 at 3° from [10−1], with a harmonic mean of 45.7, or 38.4 with the heavier counted as 50. Their density-of-states mass, with all bands and valleys, is 25.2 mₑ. At the edge's own wavevector, the next band lies 0.05 eV higher. Among the states within 0.1 eV of the edge, that vertical distance falls to zero.", "Holes, whose edge lies at the zone-boundary point k = (0.5, 0, 0.5): 2.50 mₑ at 3° from [1−1−1], 3.85 at 10° from [11−1] and 900 at 30° from [1−11], with a harmonic mean of 4.54. Within the layers the mass runs from 2.50 mₑ at 3° from [1−1−1] to 3.85 at 10° from [11−1], with a harmonic mean of 3.03. Their density-of-states mass, with all bands and valleys, is 8.40 mₑ. At the edge's own wavevector, the next band lies 0.51 eV lower. Among the states within 0.1 eV of the edge, that vertical distance falls to about 0.33 eV.", "HSE06 puts the conduction bottom at zone-boundary point k = (0.5, 0, 0), so the electrons' masses may differ from these.", "HSE06 puts the valence top at Γ, so the holes' masses may differ from these."], "on_the_method": {"known_error": "We have no test on bands as narrow as its electrons' and holes', whose masses depend strongly on the functional, and whose real carriers often hop as small polarons."}}, "run_times": {"this_property": ["r²SCAN+rVV10 single point with band energies, 5 runs (20 atoms, 36 k-points): from 5 s (bands at 1 k-point) to 23 s (bands at 320 k-points) on 16 vCPUs (AMD EPYC), summing to 81 s.", "BoltzTraP2, band interpolation and Boltzmann transport (20 atoms, 6 bands, 365 irreducible k-points): 4 s on 4 vCPUs (Intel Xeon).", "Together these used 22 vCPU-minutes."]}}